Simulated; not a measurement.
{"formula": "YbGa2H2", "space_group": "P-3m1", "property": "orbital make-up of the electronic states", "method": {"name": "r²SCAN, with Löwdin's projections of the states", "program": "our DFT code", "known_error": "In our tests on 61 crystals, our DFT code and VASP agreed within 0.05 eV on a centre and 1 point on a share nine times in ten, but another choice of orbitals often changes a share by 10 to 60% of itself, and typically moves a centre by 0.1 eV, or by 0.3 for an early metal's d and 0.7 for a metal's p."}, "notes": ["Our DFT code projects the states on free atoms' orbitals, made orthogonal by Löwdin's method, and our own script averages over energy, so counts and shares are approximate.", "A shell's centre is the mean energy of the middle 80% of its filled states, over all its element's atoms, and its marks are the means around their 10% and 90% points. Its count includes its share of the bonds, so a formally empty shell has one too.", "Energies are from the Fermi level, and states are counted down to −12 eV, or −17 for Yb 5d, Ga 4s and Ga 4p. A shell may have gaps between its marks, so its centre is a mean and needn't be a level. Weight in a distant band can pull a mark far out, and the centre too.", "Densities of states are of both spins, and are converged to about 5%, except beside narrow peaks and in dips. Those at the Fermi level are averaged over about 0.1 eV, so beside a steep edge they take in its tail.", "The rest of the states lies in shells that aren't named, such as most elements' outer s, or in no orbital, as between the atoms. Most metals' empty p shells aren't projected on, so their neighbours' counts and shares take in part of that weight.", "The d shell of Yb is wide enough to take in part of the neighbours' states, so its weight in the filled states and at the Fermi level can be too high.", "These states are calculated without spin–orbit coupling, which would split Yb 4f.", "The remaining notes are on the crystal's structure and ground state.", "r²SCAN binds trivalent Yb too weakly, by about 0.6 eV for each Yb atom beyond its usual error, and divalent YbCl₂ by 0.4, in our tests against measurement. It also puts Yb's filled 4f levels too high, which narrows the gap of a compound of divalent Yb or closes it."], "values": {"filled_shells": {"Yb 5d": {"electrons_per_atom": 1.7, "centre_eV": -5.08, "lower_mark_eV": -9.4, "upper_mark_eV": -1.2}, "Yb 4f": {"electrons_per_atom": 13.8, "centre_eV": -0.4, "lower_mark_eV": -0.5, "upper_mark_eV": -0.3}, "Ga 4s": {"electrons_per_atom": 0.9, "centre_eV": -7.76, "lower_mark_eV": -10.6, "upper_mark_eV": -3.3}, "Ga 4p": {"electrons_per_atom": 2.2, "centre_eV": -3.87, "lower_mark_eV": -8.5, "upper_mark_eV": -1.3}, "H 1s": {"electrons_per_atom": 1.0, "centre_eV": -5.8, "lower_mark_eV": -9.3, "upper_mark_eV": -2.9}}, "states_at_the_fermi_level_per_eV_per_atom": 0.12, "mean_states_per_eV_per_atom_in_ranges_from_the_fermi_level": {"−1.5 to 0 eV": 1.93, "−0.3 to 0 eV": null, "0 to 0.3 eV": 0.082, "0 to 1.5 eV": 0.15}, "shares_at_the_fermi_level_percent": {"Yb 4f": 56, "Ga 4p": 23, "Yb 5d": 15, "H 1s": 4, "Ga 4s": 2, "the rest": 1}, "states_at_the_fermi_level_per_eV_per_atom_of_its_element": {"Yb 5d": 0.089, "Yb 4f": 0.34, "Ga 4s": 0.005, "Ga 4p": 0.07, "H 1s": 0.011}}, "structure": {"cell": {"a": 4.215, "c": 4.386}, "sites": [["Yb", "1a", 0, 0, 0], ["Ga", "2d", "1/3", "2/3", 0.4631], ["H", "2d", "1/3", "2/3", 0.0748]], "relaxed_in": "r²SCAN", "starting_structure": "a calculated one from the Alexandria database"}, "ground_state": {"method": "r²SCAN", "program": "our DFT code", "energy_above_hull_meV_per_atom": 17, "magnetic_order": "none"}, "notes_on_the_results": {"notes": ["No value is given for the mean density of states from −0.3 to 0 eV, since the k-mesh may be too coarse for it.", "Within 1.5 eV of the Fermi level the density of states, per eV and atom and averaged over about 0.1 eV, is highest (12.39) at −0.40 eV. It stays above half of that from −0.47 to −0.28 eV. Within 1.5 eV of the Fermi level it is lowest (0.059) at −0.75 eV."]}, "run_times": {"this_property": ["Our DFT code, r²SCAN single point with density of states (5 atoms, 800 k-points, 4,860-point k-mesh for the density of states): 51 s on 4 vCPUs (Intel Xeon)."]}}